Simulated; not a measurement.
{"reaction": "[Zr(OH)₄(H₂O)₂] + C₂H₅NO₂ ⇌ [Zr(C₂H₄NO₂)(OH)₃(H₂O)] + 2 H₂O", "what": "Exchange of hydroxide, oxide or water for C₂H₅NO₂, to give Zr(IV) with 1 × acetohydroxamate, at a net charge of 0", "ligand": {"name": "acetohydroxamate", "as_a_neutral_molecule": "C₂H₅NO₂", "SMILES_without_its_movable_protons,_and_with_its_donors_numbered": "CC(=[O:1])[N-:3][O-:2]"}, "about": "An equilibrium in water at 25 °C and infinite dilution, of the sort that decides what wet etches, cleans and polishes dissolve and keep in solution. A complex here has one central atom, and is given in its lowest form found, with whatever number of bound waters that has. Ions and ligands are crossed to fill series, so many of these species would really precipitate, polymerise or react further, or form too slowly to be seen, and none of that is considered.", "series": ["Exchange of hydroxide, oxide or water for C₂H₅NO₂, to give M(IV) with 1 × acetohydroxamate, at a net charge of 0", "Exchange of hydroxide, oxide or water for L, with a charge of 0, to give Zr(IV) with 1 × L, at a net charge of 0", "Exchange of hydroxide, oxide or water for C₂H₅NO₂, to give Zr(IV) with n × acetohydroxamate, at a net charge of 0", "Exchange of hydroxide, oxide or water for C₂H₅NO₂, to give Zr(IV) with 1 × acetohydroxamate, at a net charge of q"], "method": {"solvent": "There are two models of the water, both inside a continuum. The fuller one gives each solute 12 explicit outer waters, beyond any that are bound to its centre. The other has no outer waters. The continuum has no hydrogen bonds, and hydrates small or highly charged ions too weakly, so without outer waters a reaction that neutralises charge is often too favourable by many powers of ten.", "structures": "The learned potential OrbMol-v2, with a cheap continuum and corrections from DFT, searched the number of bound waters, the donors, the protons' places, the shape and the conformation. The lowest forms were then relaxed in B3LYP-D4 by PySCF, in C-PCM water with SMD's radii, with def2-SVP on H to F, def2-TZVP on heavier atoms (less the main groups' f functions), and diffuse functions on N, chalcogens and halogens. They were ranked by their free energy in ωB97M-V, the main method, less 8 kJ/mol for each bound water, which is our estimate of its gain from outer waters. The lowest was given outer waters, as were any close second and any likely form with one or two more bound waters, which may last only among outer ones. The lowest of those was then taken, by that method and the potential's vibrations, or by DFT's own where those were in doubt. It's used in every method. The model with no outer waters uses the form from which that cluster was begun, which needn't be its own lowest. Except under its clusters, a species is described below as it is with no outer waters.", "outer_waters": "The learned potential searched about 250 arrangements of the outer waters on that form, and B3LYP-D4 relaxed the whole of the likeliest cluster in which the solute keeps its protons and ligands. Its vibrations are from one-sided differences of DFT's forces, less the potential's estimate of their anharmonic error. A solute X has the chemical potential of X(H₂O)₁₂, less that of (H₂O)₁₂ at a twelfth of the liquid's concentration. One minimum so stands for the liquid's many arrangements. Bound waters may come off as it relaxes, which leaves more than 12 outer ones, and those further ones are subtracted at water's own chemical potential. The solute's conformation isn't searched again among the waters, so it may keep an inner hydrogen bond that they would really open. A free ligand, or an ion with only water's ligands, usually has the mean of two or three independent searches. Any CCSD(T) value with outer waters is ωB97M-V's, plus what CCSD(T) changes in the reaction without them, in which each proton is for this counted as H₃O⁺ less H₂O. There is none if a species has another form among the waters.", "free_energies": "All methods share the terms for nuclear motion: a rigid rotor with B3LYP-D4's unscaled harmonic vibrations, from differences of its forces, with Grimme's free-rotor entropy for modes under about 100 cm⁻¹. Small imaginary wavenumbers, which waters' nearly free turns often give, count as real. The terms include the spin's multiplicity and the symmetry number, which for a complex and its clusters is that of its donors on the nearest ideal polyhedron, halved if it's chiral and its ligand isn't. A linear complex has the whole molecule's, if that is larger. Other forms, conformers and orbital degeneracy aren't counted. Solutes are at 1 mol/L, and water is the pure liquid.", "stand_ins": "So it searched again, with a closed-shell element standing in for the centre, for the outer waters of [Zr(OH)₄(H₂O)₂], and for the outer waters of [Zr(C₂H₄NO₂)(OH)₃(H₂O)]. DFT relaxed both results with the real element, and the second was taken if it was clearly lower or a new form.", "energies": "Final energies are single points by PySCF, in the def2-TZVPD basis with density fitting, in SMD's continuum of water at 25 °C, with SMD18's radii for Br and I and at least 2 Å for each metal. Elements past Kr have def2's scalar-relativistic core potentials, and there is no other relativity, no spin–orbit coupling and no counterpoise correction. The second continuum is C-PCM, with 1.2 times the van der Waals radii (1.32 Å for H, and at least 2.4 Å for metals) and no surface tensions. The values in a vacuum are on the same structures. There most ions with two or more negative charges don't bind their last electrons, which only the basis holds in. CCSD(T) is a composite estimate of its basis limit in a vacuum, with ωB97M-V's solvation energy added: Hartree–Fock in quadruple zeta, MP2's correlation extrapolated from triple and quadruple zeta (both by PySCF), and Psi4's DLPNO-CCSD(T) less its local MP2 in triple zeta, with its normal cut-offs, but for a tight one on pairs and looser ones on triples. The bases are jun-cc-pV(n+d)Z for H, B to F and Al to Cl, cc-pwCVnZ for the d block, and aug-cc-pwCVnZ less its highest diffuse shell for the heavier p block, with core potentials from Cu on. The d block's outer cores and the heavier p block's d shells are correlated, and other cores are frozen. On 14 small reactions of ours, the local approximation was 0.014 eV (0.6% of their mean size) from canonical CCSD(T) on average, and at most 0.04 eV (3%), and bound every complex a little too weakly. ", "water": "With outer waters, a water molecule's chemical potential is the step from (H₂O)₁₂ to (H₂O)₁₃, by the means of about 16 searches of each. Without them, it's that of one molecule in the continuum, at 55.34 mol/L.", "properties": "Charges, spins and Wiberg's bond orders are of ωB97M-V's orbitals in SMD, in intrinsic atomic orbitals that are built on the free atoms' Hartree–Fock orbitals. The frontier levels are that calculation's too, where the lowest empty one is often a diffuse state, and the dipole is about the centre of mass.", "tests": "Of 464 species that were searched again with twice the starts, 13 came out over 14 kJ/mol lower with outer waters, which is 2.5 powers of ten in a constant, and 13 as much higher. The largest fall was 25 kJ/mol. Of 925 searches of outer waters on ions that had several, 1 ended over 25 kJ/mol above their middle one, or the lower of two. Such a stray is left out, but wouldn't be noticed in a complex with a ligand, which nearly always has only one. In 189 reactions with no outer waters, ωB97M-V/def2-QZVPPD was 2.9 kJ/mol from the main method on average (4.2% of their free energies' mean size). In 189 reactions with no outer waters, ωB97M-V by Psi4 was 0.9 kJ/mol from the main method on average (1.3% of their free energies' mean size).", "runs": "The runs below include those on rival forms, whose warnings needn't apply to the forms that are used."}, "results": [{"model": "with 12 outer waters", "equation": "[Zr(OH)₄(H₂O)₂] + C₂H₅NO₂ ⇌ [Zr(C₂H₄NO₂)(OH)₃(H₂O)] + 2 H₂O", "known_error": "We found too few measured constants of this sort to check it. As a rough guide, this is the check of our binding constants. Against 553 binding constants that were measured, or follow from measured constants, ωB97M-V's values with 12 outer waters were 2.5 powers of ten off on average (50% of their mean size), with a mean error of +1.8.", "scatter": "Independent searches of one solute's outer waters scatter by about 6 kJ/mol, which here is a standard deviation of about 1.3 in the value.", "log₁₀ K of exchange": {"ωB97M-V": 7.5, "PBE0-D3(BJ)": 8.7, "r²SCAN-D4": 7.8, "CCSD(T)": 8.5}, "agreement": "The 4 methods agree in sign, and span 1.2, or 16% of ωB97M-V's value. They share the structures and the model of the water, whose errors aren't in that spread."}, {"model": "with no outer waters", "equation": "[Zr(OH)₄(H₂O)₂] + C₂H₅NO₂ ⇌ [Zr(C₂H₄NO₂)(OH)₃(H₂O)] + 2 H₂O", "known_error": "We found too few measured constants of this sort to check it. As a rough guide, this is the check of our binding constants. Against 553 binding constants that were measured, or follow from measured constants, ωB97M-V's values with no outer waters were 9.3 powers of ten off on average (185% of their mean size), with a mean error of +9.3.", "log₁₀ K of exchange": {"ωB97M-V": 9.4, "PBE0-D3(BJ)": 10.0, "r²SCAN-D4": 9.6, "LC-ωPBE-D3(BJ)": 10.1, "CCSD(T)": 10.4}, "agreement": "The 5 methods agree in sign, and span 1.0, or 11% of ωB97M-V's value. They share the structures and the model of the water, whose errors aren't in that spread.", "in_another_continuum": {"ωB97M-V in C-PCM": 9.3}}], "free_energy's_parts_kJ_per_mol": {"ωB97M-V energy in a vacuum": -55.8, "ωB97M-V SMD solvation": 5.4, "B3LYP-D4 nuclear motion, with spin and symmetry": -3.5, "total with no outer waters": -53.9, "ωB97M-V change to the model with outer waters": 11.0, "total with 12 outer waters": -42.9}, "species": [{"species": "[Zr(OH)₄(H₂O)₂]", "spin": "singlet", "coordination_number": 6, "shape": "distorted octahedral", "opposite_each_other": ["H₂O and OH", "H₂O and OH", "OH and OH"], "bonds_to_the_centre": [{"donor": "OH", "B3LYP-D4_lengths_Å": [2.015, 2.015, 2.033, 2.061], "ωB97M-V_bond_orders": [0.83, 0.83, 0.79, 0.7]}, {"donor": "H₂O", "B3LYP-D4_lengths_Å": [2.362, 2.386], "ωB97M-V_bond_orders": [0.27, 0.25]}], "ωB97M-V_charges_e": {"Zr": 1.71, "H₂O, on average": 0.15, "OH, on average": -0.51}, "most_positive_proton": {"on": "O", "ωB97M-V_charge_e": 0.434, "B3LYP-D4_bond_length_Å": 0.97}, "ωB97M-V_levels_eV": {"highest filled": -10.62, "lowest empty": 0.563}, "ωB97M-V_dipole_D": 12.21, "ωB97M-V_SMD_solvation_energy_kJ_per_mol": -176.8, "CCSD_T1_diagnostic": 0.0161, "B3LYP-D4_zero_point_energy_kJ_per_mol": 250.1, "symmetry_number": 2, "searched": {"relaxations by the learned potential": 264, "constitutions ranked by DFT": 14, "forms that DFT began to relax": 6}, "other_forms": [{"form": "[Zr(OH)₄(H₂O)]", "spin": "singlet", "shape": "trigonal bipyramidal", "donors": {"OH": 4, "H₂O": 1}, "free_energy_above_it_with_no_outer_waters_kJ_per_mol": {"ωB97M-V": 7.4, "PBE0-D3(BJ)": 0.7, "r²SCAN-D4": 7.3, "LC-ωPBE-D3(BJ)": 3.1}}, {"form": "[Zr(OH)₄(H₂O)₃]", "spin": "singlet", "shape": "capped octahedral", "donors": {"H₂O": 3, "OH": 4}, "free_energy_above_it_with_no_outer_waters_kJ_per_mol": {"ωB97M-V": 27.1, "PBE0-D3(BJ)": 32.0, "r²SCAN-D4": 24.3, "LC-ωPBE-D3(BJ)": 34.2}}], "its_clusters_with_outer_waters": [{"hydrogen_bonds_given_to_the_outer_waters": 7, "hydrogen_bonds_taken_from_them": 5, "ωB97M-V_charge_on_them_e": 0.01, "B3LYP-D4_bonds_to_the_centre_Å": {"OH": [2.018, 2.043, 2.054, 2.1], "H₂O": [2.294, 2.315]}, "ωB97M-V_chemical_potential_less_that_with_no_outer_waters_kJ_per_mol": -18.4}, {"hydrogen_bonds_given_to_the_outer_waters": 7, "hydrogen_bonds_taken_from_them": 4, "ωB97M-V_charge_on_them_e": 0.1, "B3LYP-D4_bonds_to_the_centre_Å": {"OH": [2.018, 2.028, 2.04, 2.074], "H₂O": [2.307, 2.366]}, "ωB97M-V_chemical_potential_less_that_with_no_outer_waters_kJ_per_mol": -4.7}, {"hydrogen_bonds_given_to_the_outer_waters": 8, "hydrogen_bonds_taken_from_them": 7, "ωB97M-V_charge_on_them_e": -0.05, "B3LYP-D4_bonds_to_the_centre_Å": {"OH": [2.003, 2.031, 2.077, 2.115], "H₂O": [2.304, 2.339]}, "ωB97M-V_chemical_potential_less_that_with_no_outer_waters_kJ_per_mol": -9.5}]}, {"species": "C₂H₅NO₂", "spin": "singlet", "the_ligands'_movable_protons_are_on": {"amide N": 1, "O on N": 1}, "most_positive_proton": {"on": "O", "ωB97M-V_charge_e": 0.414, "B3LYP-D4_bond_length_Å": 0.982}, "ωB97M-V_most_negative_donor's_charge_e": -0.68, "ωB97M-V_levels_eV": {"highest filled": -9.437, "lowest empty": 1.103}, "ωB97M-V_dipole_D": 4.94, "ωB97M-V_SMD_solvation_energy_kJ_per_mol": -39.8, "CCSD_T1_diagnostic": 0.0153, "B3LYP-D4_zero_point_energy_kJ_per_mol": 201.1, "symmetry_number": 1, "searched": {"relaxations by the learned potential": 132, "constitutions ranked by DFT": 3, "forms that DFT began to relax": 4}, "its_clusters_with_outer_waters": [{"hydrogen_bonds_given_to_the_outer_waters": 2, "hydrogen_bonds_taken_from_them": 3, "ωB97M-V_charge_on_them_e": -0.04, "ωB97M-V_chemical_potential_less_that_with_no_outer_waters_kJ_per_mol": 6.0}, {"hydrogen_bonds_given_to_the_outer_waters": 2, "hydrogen_bonds_taken_from_them": 3, "ωB97M-V_charge_on_them_e": 0.0, "ωB97M-V_chemical_potential_less_that_with_no_outer_waters_kJ_per_mol": 9.5}, {"hydrogen_bonds_given_to_the_outer_waters": 2, "hydrogen_bonds_taken_from_them": 3, "ωB97M-V_charge_on_them_e": -0.02, "ωB97M-V_chemical_potential_less_that_with_no_outer_waters_kJ_per_mol": 3.8}]}, {"species": "[Zr(C₂H₄NO₂)(OH)₃(H₂O)]", "spin": "singlet", "coordination_number": 6, "shape": "distorted octahedral", "opposite_each_other": ["H₂O and OH", "O on N of C₂H₄NO₂ and OH", "OH and carbonyl O of C₂H₄NO₂"], "bonds_to_the_centre": [{"donor": "O on N of C₂H₄NO₂", "B3LYP-D4_lengths_Å": [2.156], "ωB97M-V_bond_orders": [0.54]}, {"donor": "carbonyl O of C₂H₄NO₂", "B3LYP-D4_lengths_Å": [2.256], "ωB97M-V_bond_orders": [0.38]}, {"donor": "OH", "B3LYP-D4_lengths_Å": [2.008, 2.009, 2.015], "ωB97M-V_bond_orders": [0.83, 0.85, 0.83]}, {"donor": "H₂O", "B3LYP-D4_lengths_Å": [2.399], "ωB97M-V_bond_orders": [0.24]}], "ωB97M-V_charges_e": {"Zr": 1.7, "C₂H₄NO₂": -0.41, "OH, on average": -0.48, "H₂O": 0.15}, "the_ligands'_movable_protons_are_on": {"amide N": 1}, "most_positive_proton": {"on": "O", "ωB97M-V_charge_e": 0.432, "B3LYP-D4_bond_length_Å": 0.971}, "ωB97M-V_levels_eV": {"highest filled": -9.134, "lowest empty": 0.651}, "ωB97M-V_dipole_D": 13.43, "ωB97M-V_SMD_solvation_energy_kJ_per_mol": -149.7, "CCSD_T1_diagnostic": 0.0175, "B3LYP-D4_zero_point_energy_kJ_per_mol": 334.1, "symmetry_number": 0.5, "searched": {"relaxations by the learned potential": 176, "constitutions ranked by DFT": 32, "forms that DFT began to relax": 9}, "other_forms": [{"form": "[Zr(C₂H₄NO₂)(OH)₃]", "spin": "singlet", "shape": "trigonal bipyramidal", "donors": {"carbonyl O of C₂H₄NO₂": 1, "O on N of C₂H₄NO₂": 1, "OH": 3}, "the_ligands'_movable_protons_are_on": {"amide N": 1}, "free_energy_above_it_with_no_outer_waters_kJ_per_mol": {"ωB97M-V": 15.9, "PBE0-D3(BJ)": 9.3, "r²SCAN-D4": 15.6, "LC-ωPBE-D3(BJ)": 11.7}}], "B3LYP-D4_harmonic_wavenumbers_cm⁻¹": "47 61 70 96 110 118 138 144 153 166 170 177 196 203 225 259 300 314 345 348 355 375 427 497 505 534 548 554 598 637 683 1000 1027 1039 1138 1329 1371 1416 1432 1545 1572 1630 3047 3131 3161 3563 3752 3828 3833 3835 3846", "B3LYP-D4_atoms_Å": "Zr 0.000 0.000 0.000; C -2.648 -3.632 0.306; C -1.733 -2.514 -0.065; O -1.418 -1.585 0.753; N -1.215 -2.453 -1.276; O -0.395 -1.417 -1.576; H -2.792 -4.334 -0.526; H -3.620 -3.213 0.607; H -2.227 -4.167 1.171; O 1.561 0.790 -0.999; O 1.589 -1.691 0.607; O 0.231 0.530 1.923; O -1.406 1.330 -0.539; H -1.391 -3.138 -2.012; H 2.421 0.385 -1.175; H 1.620 -2.461 0.016; H 1.497 -2.054 1.503; H -0.019 0.086 2.744; H -1.819 2.000 0.023", "its_clusters_with_outer_waters": [{"hydrogen_bonds_given_to_the_outer_waters": 5, "hydrogen_bonds_taken_from_them": 4, "ωB97M-V_charge_on_them_e": 0.03, "B3LYP-D4_bonds_to_the_centre_Å": {"O on N of C₂H₄NO₂": [2.211], "carbonyl O of C₂H₄NO₂": [2.233], "OH": [1.977, 2.022, 2.055], "H₂O": [2.328]}, "ωB97M-V_chemical_potential_less_that_with_no_outer_waters_kJ_per_mol": -11.5}], "the_first_cluster's_B3LYP-D4_atoms_Å": "Zr 0.000 0.000 0.000; C -3.703 -2.158 1.361; C -2.459 -1.670 0.698; O -1.820 -0.646 1.121; N -1.984 -2.307 -0.348; O -0.823 -1.846 -0.898; H -4.125 -3.029 0.844; H -4.444 -1.344 1.384; H -3.465 -2.428 2.402; O 1.708 -0.246 -1.055; O 1.052 -1.433 1.503; O 0.318 1.396 1.474; O -0.923 1.267 -1.206; H -2.393 -3.153 -0.796; H 2.315 -0.986 -0.871; H 1.775 -1.948 1.083; H 0.502 -2.078 2.030; H 0.768 1.145 2.294; H -1.645 1.913 -1.040; O -0.938 -5.208 1.194; H -0.387 -4.899 0.431; H -1.852 -5.147 0.880; O 1.491 -0.687 -3.747; H 0.567 -1.023 -3.826; H 1.552 -0.415 -2.797; O -0.401 -3.168 2.931; H -1.237 -2.758 3.200; H -0.660 -3.913 2.329; O 3.030 -2.898 -3.177; H 2.494 -2.111 -3.453; H 3.118 -2.797 -2.208; O -2.860 -4.543 -1.795; H -2.679 -5.386 -1.352; H -2.288 -4.550 -2.600; O 1.294 -4.956 -3.299; H 1.751 -5.787 -3.494; H 1.982 -4.235 -3.342; O -1.252 -4.376 -4.025; H -0.316 -4.653 -3.855; H -1.513 -4.801 -4.855; O -1.128 -1.614 -3.629; H -1.062 -1.649 -2.646; H -1.197 -2.560 -3.887; O 2.893 -2.744 -0.207; H 3.632 -3.235 0.183; H 2.162 -3.401 -0.356; O 0.653 -4.132 -0.736; H 0.168 -3.285 -0.898; H 0.797 -4.535 -1.622; O -2.891 3.077 -0.459; H -2.589 3.043 0.485; H -3.767 2.663 -0.459; O -1.811 2.938 2.048; H -1.021 2.353 1.874; H -2.362 2.439 2.670"}], "run_times": ["a search by a learned potential (OrbMol-v2, with a cheap continuum), with single points by B3LYP-D4 in C-PCM water in PySCF, 3 runs (3 to 21 atoms): 18 to 189 s each on 8 vCPUs (AMD EPYC).", "relaxation of the likeliest forms by B3LYP-D4 in C-PCM water, in PySCF, 2 runs (18 to 25 atoms): 296 to 662 s each on 8 vCPUs (AMD EPYC, Intel Xeon).", "a search by a learned potential (OrbMol-v2, with a cheap continuum), with single points and forces by B3LYP-D4 in C-PCM water in PySCF, 2 runs (21 to 28 atoms): 198 to 1,131 s each on 8 vCPUs (AMD EPYC, Intel Xeon).", "relaxation of the likeliest forms by B3LYP-D4 in C-PCM water, in PySCF, 2 runs (3 to 10 atoms): 17 to 96 s each on 4 vCPUs (AMD EPYC).", "vibrations by B3LYP-D4 in C-PCM water, in PySCF, 3 runs (3 to 12 atoms): 5 to 289 s each on 4 vCPUs (AMD EPYC).", "def2-TZVPD single points in PySCF, in four functionals in SMD water, and in ωB97M-V also in C-PCM and a vacuum, 12 runs (3 to 22 atoms): 11 to 840 s each on 4 vCPUs (AMD EPYC).", "vibrations by B3LYP-D4 in C-PCM water, in PySCF, 4 runs (15 to 19 atoms): 212 to 281 s each on 16 vCPUs (AMD EPYC).", "a search for forms with more bound waters by a learned potential (OrbMol-v2, with a cheap continuum), with single points by B3LYP-D4 in C-PCM water in PySCF, 2 runs (21 to 25 atoms): 81 to 131 s each on 8 vCPUs (Intel Xeon).", "a search of outer waters by a learned potential (OrbMol-v2, with a cheap continuum), 7 runs (46 to 55 atoms): 609 to 1,277 s each on 32 vCPUs (AMD EPYC, Intel Xeon).", "relaxation with outer waters by B3LYP-D4 in C-PCM water, in PySCF, 11 runs (46 to 55 atoms): 311 to 1,896 s each on 16 vCPUs (AMD EPYC, Intel Xeon).", "a search of outer waters by a learned potential (OrbMol-v2, with a cheap continuum), with a closed-shell stand-in for the centre, 4 runs (51 to 55 atoms): 748 to 1,676 s each on 32 vCPUs (AMD EPYC, Intel Xeon).", "vibrations with outer waters by B3LYP-D4 in C-PCM water, in PySCF, 11 runs (46 to 55 atoms): 1,407 to 2,851 s each on 32 vCPUs (AMD EPYC, Intel Xeon).", "def2-TZVPD single points in PySCF, in three functionals in SMD water, 6 runs (46 to 51 atoms): 587 to 1,027 s each on 16 vCPUs (AMD EPYC, Intel Xeon).", "def2-TZVPD single points in PySCF, in three functionals in SMD water (55 atoms): 993 s on 32 vCPUs (Intel Xeon)."]}